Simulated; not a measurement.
{"formula": "LuFePoO6", "space_group": "P-31c", "property": "band gap", "method": {"name": "HSE06, without phonons or spin–orbit coupling, but for the values that name the coupling", "program": "dft", "known_error": "In our tests on 44 magnetic insulators of 3d metals, HSE06 missed the measured gap, mostly an edge of absorption, by 0.7 eV on average, and was usually too wide."}, "notes": ["Whether the gap is direct is judged in the zone of the magnetic cell, which is twice as large as the crystal's primitive cell and folds its bands.", "Excitations within a partly filled d shell can absorb light far below this gap.", "That is with the moments along c, and is only an estimate, since a magnet's band edges may be other states in the two methods.", "The remaining notes are on the crystal's structure and ground state.", "Nearly all the compounds of Po from which the hull is built are copies of like elements' compounds, so a missing competing phase is likelier than usual.", "r²SCAN+U can choose the wrong magnetic order, or give one to a crystal that really has none."], "values": {"band_gap_eV": 2.71, "gap_type": "indirect", "least_direct_gap_eV": 2.81, "band_gap_with_spin_orbit_eV": 2.74, "sizes_of_the_largest_moments_within_atomic_spheres_μB": {"Fe": 4.06}}, "structure": {"cell": {"a": 5.266, "c": 9.554}, "sites": [["Lu", "2b", 0, 0, 0], ["Fe", "2c", "1/3", "2/3", 0.25], ["Po", "2d", "2/3", "1/3", 0.25], ["O", "12i", -0.0021, 0.3506, 0.6342]], "relaxed_in": "r²SCAN+U (U = 2.5 eV on Fe)", "starting_structure": "a guess, made by putting other elements into another crystal's structure, with its cell estimated from like compounds, by learned potentials and a fit to DFT's volumes"}, "ground_state": {"method": "r²SCAN+U", "program": "dft", "energy_above_hull_meV_per_atom": 70, "band_gap_eV": 1.68, "band_gap_with_spin_orbit_eV": 1.71, "magnetic_order": "antiferromagnetic"}, "notes_on_the_results": {"notes": ["The gap with spin–orbit coupling is HSE06's, plus the 0.03 eV that the coupling adds to the gap in r²SCAN+U on this structure."]}, "run_times": {"this_property": ["HSE06 single point with band energies (36 atoms, 16 k-points, bands at 6 k-points, spin-polarised): 3.1 min on 32 vCPUs (Intel Xeon)."]}}